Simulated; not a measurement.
{"formula": "Pb3HgBr6", "space_group": "P2_1/m", "property": "orbital make-up of the electronic states", "method": {"name": "r²SCAN+rVV10, with Löwdin's projections of the states", "program": "our DFT code", "known_error": "In our tests on 61 crystals, our DFT code and VASP agreed within 0.05 eV on a centre and 1 point on a share nine times in ten, but another choice of orbitals often changes a share by 10 to 60% of itself, and typically moves a centre by 0.1 eV, or by 0.3 for an early metal's d and 0.7 for a metal's p."}, "notes": ["Our DFT code projects the states on free atoms' orbitals, made orthogonal by Löwdin's method, and our own script averages over energy, so counts and shares are approximate.", "A shell's centre is the mean energy of the middle 80% of its filled states, over all its element's atoms, and its marks are the means around their 10% and 90% points. Its count includes its share of the bonds, so a formally empty shell has one too.", "Energies are from the valence-band top, and states are counted down to −17 eV. A shell may have gaps between its marks, so its centre is a mean and needn't be a level. Weight in a distant band can pull a mark far out, and the centre too.", "The shares of the highest filled and the lowest empty state are means over any states that are degenerate with them. Those within 0.3 eV can differ, since a flatter band nearby can outweigh that state.", "These states are calculated without spin–orbit coupling, which would split Br 4p, Hg 5d and Pb 6p.", "The remaining notes are on the crystal's structure and ground state.", "Without spin–orbit coupling, the gap in r²SCAN+rVV10 of a halide of Tl or Pb is typically about 10% too narrow.", "With spin–orbit coupling a gap in r²SCAN+rVV10 is usually too narrow, so it needn't be nearer the real one than the gap without."], "caution": "Some of these results are doubtful; see the notes after them.", "values": {"filled_shells": {"Pb 6s": {"electrons_per_atom": 2.0, "centre_eV": -6.86, "lower_mark_eV": -8.0, "upper_mark_eV": -1.2}, "Pb 6p": {"electrons_per_atom": 1.4, "centre_eV": null, "lower_mark_eV": null, "upper_mark_eV": -1.7}, "Hg 5d": {"electrons_per_atom": 10.0, "centre_eV": -4.85, "lower_mark_eV": -4.9, "upper_mark_eV": -4.7}, "Br 4p": {"electrons_per_atom": 5.4, "centre_eV": -1.99, "lower_mark_eV": -3.7, "upper_mark_eV": -0.9}}, "shares_within_0.3_eV_of_the_valence_band_top_percent": {"Br 4p": 48, "Pb 6p": 5, "Pb 6s": 4, "the rest": 43}, "shares_within_0.3_eV_of_the_conduction_band_bottom_percent": {"Pb 6p": 70, "Br 4p": 10, "Pb 6s": 1, "the rest": 18}, "shares_of_the_highest_filled_state_percent": {"Br 4p": 49, "Pb 6s": 4, "Pb 6p": 4, "the rest": 43}, "shares_of_the_lowest_empty_state_percent": {"Pb 6p": 69, "Br 4p": 12, "Pb 6s": 1, "Hg 5d": 1, "the rest": 18}}, "structure": {"cell": {"a": 12.158, "b": 4.423, "c": 15.021, "beta": 126.13}, "sites": [["Pb", "2e", 0.0455, 0.25, 0.1603], ["Pb", "2e", 0.2602, 0.25, 0.7678], ["Pb", "2e", 0.6561, 0.25, 0.4719], ["Hg", "2e", 0.4755, 0.25, 0.0988], ["Br", "2e", 0.3498, 0.25, 0.3839], ["Br", "2e", 0.4582, 0.25, 0.6929], ["Br", "2e", 0.755, 0.25, 0.0893], ["Br", "2e", 0.8513, 0.25, 0.3961], ["Br", "2e", 0.8437, 0.25, 0.8999], ["Br", "2e", 0.9597, 0.25, 0.6918]], "relaxed_in": "r²SCAN+rVV10", "starting_structure": "a calculated one from the Alexandria database"}, "ground_state": {"method": "r²SCAN+rVV10", "program": "our DFT code", "energy_above_hull_meV_per_atom": 53, "magnetic_order": "none"}, "notes_on_the_results": {"notes": ["Part of Pb 6p lies far down, among the s bands, which pull its lower mark down to −13.8 eV, and can pull its centre too, which comes out at −3.96 eV, so neither is given as a value.", "The rest of the states lies in shells that aren't named, such as most elements' outer s, or in no orbital, as between the atoms. At the valence-band top it is so large that the named shells are a poor description. Most metals' empty p shells aren't projected on, so their neighbours' counts and shares take in part of that weight.", "The remaining notes are on the crystal's structure and ground state.", "The crystal's relaxation moved far from the starting structure.", "The crystal's strongest bonds, judged by their lengths, formed layers before its relaxation, and now form a three-dimensional network."]}, "run_times": {"this_property": ["Our DFT code, r²SCAN+rVV10 single point with density of states (20 atoms, 54 k-points, 325-point k-mesh for the density of states): 71 s on 16 vCPUs (Intel Xeon)."]}}